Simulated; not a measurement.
{"formula": "NaPbInTe3", "space_group": "P2_1/m", "property": "relaxed structure and formation energy", "method": {"name": "r²SCAN+rVV10", "program": "dft"}, "notes": ["A learned potential took the relaxation's first steps, and DFT finished it. No distortion of lower symmetry was looked for, except any that an order of spins or orbitals brings, so the crystal may be unstable against one.", "The values with spin–orbit coupling rest on a further run, with no atom moved. All the others leave it out. In our tests on four compounds of Pb, formation energies lay 0.12 eV per atom below measured enthalpies on average without the coupling, and 0.03 below with it.", "The hull is built from a list of measured and predicted phases of these elements, in the same method. Most of those were relaxed by a learned potential and then loosely by DFT, which in a few left the potential's cell as it was.", "Without spin–orbit coupling, which lowers free atoms of Tl, Pb, Bi and Po, the cohesive energy is too high.", "A label such as Te1 counts that element's sites, in the structure's order.", "The formation energy is relative to bcc Na, fcc Pb, fcc In and trigonal Te.", "Our list of phases has no other structure of this formula, so none was compared.", "Without spin–orbit coupling, the gap in r²SCAN+rVV10 of a compound of Pb, Bi or Po can be far wider than the real one, as it is in PbTe and Bi₂Te₃."], "caution": "Some of these results are doubtful; see the notes after them.", "structure": {"cell": {"a": 9.071, "b": 4.526, "c": 11.304, "beta": 105.11}, "sites": [["Na", "2e", 0.2088, 0.25, 0.1632], ["Pb", "2e", 0.6682, 0.25, 0.1103], ["In", "2e", 0.0777, 0.25, 0.6313], ["Te", "2e", 0.0474, 0.25, 0.8638], ["Te", "2e", 0.549, 0.25, 0.8334], ["Te", "2e", 0.7821, 0.25, 0.4531]], "relaxed_in": "r²SCAN+rVV10", "before_relaxation": {"source": "a calculated one from the Alexandria database", "space_group": "P2_1/m", "cell": {"a": 9.194, "b": 4.585, "c": 11.794, "beta": 106.55}, "sites": [["Na", "2e", 0.2083, 0.25, 0.1516], ["Pb", "2e", 0.6702, 0.25, 0.1111], ["In", "2e", 0.0696, 0.25, 0.6313], ["Te", "2e", 0.0429, 0.25, 0.8576], ["Te", "2e", 0.5492, 0.25, 0.8413], ["Te", "2e", 0.7837, 0.25, 0.442]]}}, "values": {"formation_energy_eV_per_atom": -0.574, "energy_above_hull_meV_per_atom": 76, "cohesive_energy_eV_per_atom": 2.97, "band_gap_eV": 0.42, "gap_is_direct": false, "least_direct_gap_eV": 0.74, "density_g_per_cm3": 5.39, "volume_Å3_per_atom": 37.34, "magnetic_order": "none", "formation_energy_with_spin_orbit_eV_per_atom": -0.543, "band_gap_with_spin_orbit_eV": 0.4, "least_direct_gap_with_spin_orbit_eV": 0.61, "dimensions_of_bonding": 3, "is_polar": false, "nearest_neighbours_Å": {"In–Te": 2.71, "Pb–Te": 3.03, "Na–Te": 3.15}, "neighbours": {"Na": "5 Te (2 at 3.15, 2 at 3.20 and 1 at 3.32 Å) [NaTe₅ square pyramid]", "Pb": "5 Te (1 at 3.03, 2 at 3.17 and 2 at 3.39 Å) [1 more Te at 3.74 Å]", "In": "4 Te (1 at 2.71, 2 at 2.88 and 1 at 2.90 Å) [InTe₄ tetrahedron, angles 100 to 119°]", "Te1": "1 In at 2.71 Å, 3 Na (2 at 3.20 and 1 at 3.32 Å) and 2 Pb at 3.39 Å", "Te2": "3 Pb (1 at 3.03 and 2 at 3.17 Å) and 2 Na at 3.15 Å", "Te3": "3 In (2 at 2.88 and 1 at 2.90 Å)"}, "shortest_distances_of_other_pairs_Å": {"In–In": 3.71, "Pb–In": 3.93}, "lowest_mixture_of_other_formulas": [{"formula": "NaInTe2", "space_group": "I4/mcm", "share_of_atoms": 0.667, "formation_energy_eV_per_atom": -0.729, "structure_is_from": "the Materials Project"}, {"formula": "PbTe", "space_group": "Fm-3m", "share_of_atoms": 0.333, "formation_energy_eV_per_atom": -0.489, "structure_is_from": "the Materials Project"}], "energy_above_that_mixture_meV_per_atom": 76}, "notes_on_the_results": {"notes": ["With a gap as narrow as this crystal's, r²SCAN+rVV10 can put the wrong valley lowest, as it does in Ge.", "Through its 5 Te, Na shares edges with 4 Na and 4 Pb, and corners with 4 Pb and 3 In. Through its 5 Te, Pb shares edges with 4 Na and 4 Pb, and corners with 4 Na and 2 In. Through its 4 Te, In shares edges with 2 In, and corners with 3 Na, 2 Pb and 2 In (In–Te–In 104°).", "No moments survive from a start with parallel spins.", "The band gap is indirect, from a point near k = (0.5, 0.19, 0) to the zone-boundary point k = (0.5, 0, −0.5). The least direct gap lies at a point near k = (0.4, 0, −0.4). Here k is in the reciprocal axes of the conventional cell.", "Spin–orbit coupling changes the gap by at most a third, and on average narrows the direct gaps by under a third of the least one, so the bands are taken not to be inverted by it."], "on_the_method": {"known_error": "On compounds with a large volume per atom in our tests, it missed measured formation enthalpies by 0.06 eV per atom and volumes by 1.7% on average. Its competing phases and elements may have used any of our builds. Put on one zero, their energies agreed within 0.13 meV per atom in nine of ten, but about one magnetic run in fifty ended in another state."}}, "run_times": {"relaxation_and_ground_state": ["The learned potential PET-MAD, first guess at the structure, which DFT may not use (12 atoms): 10 s on 4 vCPUs (Intel Xeon).", "r²SCAN+rVV10 single point, 2 runs (12 atoms): 26 s (30 k-points) and 43 s (24 k-points, spin-polarised) on 4 vCPUs (Intel Xeon).", "r²SCAN+rVV10 relaxation, 2 runs (12 atoms): 10 s (84 k-points, 2 steps) and 34 s (48 k-points, 10 steps) on 16 vCPUs (Intel Xeon).", "r²SCAN+rVV10 single point with band energies, 2 runs (12 atoms, 60 k-points): 13 s (bands at 40 k-points) and 26 s (bands at 109 k-points) on 16 vCPUs (Intel Xeon).", "r²SCAN+rVV10+SOC single point with band energies, 2 runs (12 atoms, 30 k-points): 20 s (bands at 15 k-points) and 23 s (with a search for the band edges over many further k-points) on 16 vCPUs (Intel Xeon).", "Together these used 39 vCPU-minutes."]}}